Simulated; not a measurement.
{"formula": "BaSrCrAmO6", "space_group": "C2/c", "property": "magnetic ground state among collinear orders", "method": {"name": "r²SCAN+U (U = 1 eV on Cr)", "program": "dft", "known_error": "On oxides and halides with a U in our tests, it told rightly whether a magnet has a net moment or is an antiferromagnet in 158 of 184, missed measured ordered moments by 0.3 μB on average, and gave an order to 10 of 11 that really have none."}, "notes": ["The moments are spins alone, and a site's is that within a sphere whose radius is about 0.4 of its atom's shortest bond.", "A label such as O2 counts that element's sites, in the structure's order.", "The values with spin–orbit coupling rest on a further run, with no atom moved and the spins started along c. All the others leave it out.", "Nearly all the compounds of Am from which the hull is built are copies of like elements' compounds, so a missing competing phase is likelier than usual.", "A partly filled 5f shell has several states in r²SCAN, and a calculation can end in one that is up to 0.1 eV per atom above the lowest, with another gap and another ranking of the magnetic orders. In our tests against measurement, r²SCAN bound trivalent americium too weakly, by about 0.8 eV for each Am atom, and tetravalent by 0.4. So it can make americium divalent where it really isn't.", "The moments on americium are the spins alone, without the orbital moment. In trivalent americium, the usual kind, the orbital moment cancels the spin, so americium may really have no moment.", "r²SCAN puts the filled 5f levels of americium too high and the empty ones too low, so the real gap may be much wider than r²SCAN's, as it was by 1.5 to 2 eV in our tests of three dioxides."], "caution": "Some of these results are doubtful; see the notes after them.", "structure": {"cell": {"a": 8.146, "b": 8.277, "c": 8.135, "beta": 90.04}, "sites": [["Ba", "4e", 0, 0.0025, 0.25], ["Sr", "4e", 0, 0.504, 0.25], ["Cr", "4c", 0.25, 0.25, 0], ["Am", "4d", 0.25, 0.25, 0.5], ["O", "8f", 0.0086, 0.2622, 0.039], ["O", "8f", 0.2105, 0.2571, 0.7586], ["O", "8f", 0.247, 0.0074, 0.0001]], "relaxed_in": "r²SCAN+U (U = 1 eV on Cr)", "starting_structure": "a guess, made by putting other elements into another crystal's structure, with its cell estimated from like compounds, by learned potentials and a fit to DFT's volumes"}, "values": {"magnetic_order": "antiferromagnetic", "kind_of_order_is_decided_in_this_method": true, "net_moment_μB_per_formula_unit": 0.0, "site_moments_μB": {"Cr": [2.36, -2.36], "Am": [4.0, -4.0], "O2": [0.08, -0.08], "O3": [0.06, -0.06], "O1": [0.08, -0.08]}, "with_spin_orbit": {"sizes_of_spin_moments_μB": {"Cr": 2.36, "Am": 3.78}}, "without_it_on_the_same_k_points": {"sizes_of_spin_moments_μB": {"Cr": 2.36, "Am": 4.0}}, "list_of_orders": [{"order": "the ground state's order (spins opposed in none of the Am–Cr pairs at 4.07 Å and all at 4.13 Å)", "energy_meV_per_magnetic_atom": -17.6}, {"order": "spins opposed in 1/4 of the Am–Cr pairs at 4.07 Å and all at 4.13 Å", "energy_meV_per_magnetic_atom": -11.3}, {"order": "spins opposed in half of the Am–Cr pairs at 4.07 Å and all at 4.13 Å", "energy_meV_per_magnetic_atom": -7.9}, {"order": "spins opposed in half of the Am–Cr pairs at 4.07 Å and half at 4.13 Å", "energy_meV_per_magnetic_atom": -2.1}, {"order": "parallel spins", "energy_meV_per_magnetic_atom": 0}, {"order": "Am opposed to Cr (spins opposed in all of the Am–Cr pairs at 4.07 Å and all at 4.13 Å)", "energy_meV_per_magnetic_atom": 0.4}]}, "ground_state": {"method": "r²SCAN+U", "program": "dft", "energy_above_hull_meV_per_atom": 45}, "notes_on_the_results": {"notes": ["By their coarse meshes of k-points, the list's energies can be several meV off.", "The crystal's relaxation began in space group P-1 with 20 atoms in the primitive cell, and ended within 0.03 Å of the higher symmetry of space group C2/c.", "Spins are parallel out to 4.07 Å, and opposed in all of the Am–Cr pairs at 4.14 Å and in none of the Am–Am pairs at 5.76 Å. The spins form alternating (010) layers, 4.1 Å apart. The pairs that O bridges at over 140° are Am–O–Cr at 4.07 Å (161 to 162°), all parallel; and Am–O–Cr at 4.14 Å (179°), all opposed.", "This is the lowest state found from 14 collinear starts. The list's distances and energies, per Cr or Am atom, are from rougher runs with fewer k-points, on the structure relaxed from parallel spins. With the two compared states relaxed and with the full k-points, this state lies 19.0 meV per Cr or Am atom below parallel spins. The list leaves out further states, from −1.7 up."]}}